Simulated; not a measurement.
{"formula": "YAgSe2", "space_group": "P-42_1m", "property": "Seebeck coefficient against doping and temperature", "of": {"carriers": "holes"}, "method": {"name": "Boltzmann equation at a constant relaxation time, on HSE06's bands with spin–orbit coupling, as our own script fitted them to its levels and r²SCAN's", "program": "The DFT code and BoltzTraP2 26.3.1", "known_error": "In our only tests with gaps over 1 eV in r²SCAN, on three oxides and TiCoSb, whose gaps reach 2.2 eV, it fell short of all 14 measured coefficients, typically by a third."}, "notes": ["Each mass is that of one parabolic band with as many holes and the same conductivity or Seebeck coefficient.", "The values without an axis are for grains of all orientations side by side.", "While one sign of carrier conducts, the coefficient depends on how the relaxation time changes with energy, and not on its length. The second set of values has scattering in proportion to the density of states, which in doped crystals missed measurements by more, nearly always falling short, and sometimes had the wrong sign.", "Doping only moves the Fermi level in the static crystal's bands, which is crude at 10²¹ per cm³. Phonon drag and polarons are left out, and whether the crystal can be so doped or so heated isn't calculated.", "The remaining notes are on the crystal's structure and ground state.", "r²SCAN puts Cu's and Ag's filled d levels too high, so such a compound's gap is typically 0.6 to 1.1 eV too narrow, and can close."], "structure": {"cell": {"a": 6.781, "c": 4.281}, "sites": [["Ag", "2a", 0, 0, 0], ["Y", "2c", 0, 0.5, 0.2171], ["Se", "4e", 0.2015, 0.7015, 0.7245]], "relaxed_in": "r²SCAN", "starting_structure": "a calculated one from the Alexandria database"}, "values": {"net_doping_per_cm3": [1e+18, 1e+19, 1e+20, 1e+21], "seebeck_coefficient_microvolt_per_K": {"300 K": [411, 220, 72, 44], "600 K": [503, 307, 134, 87], "900 K": [572, 376, 198, 125]}, "seebeck_coefficient_with_scattering_by_density_of_states_microvolt_per_K": {"300 K": [365, 177, 41, -21], "600 K": [449, 254, 81, -26], "900 K": [499, 302, 117, -13]}, "seebeck_coefficient_by_axis_microvolt_per_K": {"a": {"300 K": [412, 220, 71, 46], "600 K": [503, 307, 134, 90], "900 K": [573, 377, 200, 129]}, "c": {"300 K": [411, 220, 72, 39], "600 K": [503, 308, 134, 79], "900 K": [571, 374, 196, 116]}}, "conductivity_over_relaxation_time_1e18_per_ohm_m_s": {"300 K": [0.051, 0.51, 4.7, 31], "600 K": [0.048, 0.48, 4.5, 30], "900 K": [0.043, 0.43, 4.0, 28]}, "conductivity_over_relaxation_time_by_axis_1e18_per_ohm_m_s": {"a": {"300 K": [0.051, 0.51, 4.7, 32], "600 K": [0.048, 0.47, 4.4, 30], "900 K": [0.043, 0.43, 4.0, 28]}, "c": {"300 K": [0.052, 0.52, 4.8, 31], "600 K": [0.049, 0.49, 4.5, 29], "900 K": [0.044, 0.44, 4.1, 27]}}, "undoped_seebeck_coefficient_microvolt_per_K": {"900 K": -123}, "undoped_seebeck_coefficient_with_scattering_by_density_of_states_microvolt_per_K": {"900 K": -219}, "undoped_seebeck_coefficient_by_axis_microvolt_per_K": {"a": {"900 K": 12}, "c": {"900 K": -324}}, "undoped_conductivity_over_relaxation_time_1e18_per_ohm_m_s": {"900 K": 3.7e-05}, "undoped_conductivity_over_relaxation_time_by_axis_1e18_per_ohm_m_s": {"a": {"900 K": 3.3e-05}, "c": {"900 K": 4.5e-05}}, "undoped_carriers_of_each_sign_per_cm3": {"900 K": 380000000000000.0}, "fermi_level_below_the_valence_band_top_eV": {"300 K": [-0.06, 0.01, 0.14, 0.46], "600 K": [-0.17, -0.05, 0.12, 0.43], "900 K": [-0.32, -0.13, 0.08, 0.39]}, "conductivity_mass_in_electron_masses": {"300 K": [0.55, 0.55, 0.59, 0.9], "600 K": [0.59, 0.59, 0.63, 0.94], "900 K": [0.65, 0.65, 0.7, 1.0]}, "seebeck_mass_in_electron_masses": {"300 K": [0.53, 0.53, 0.53, 1.5], "600 K": [0.54, 0.54, 0.56, 1.5], "900 K": [0.61, 0.62, 0.68, 1.6]}, "highest_power_factor_over_relaxation_time_1e10_W_per_m_K2_s": {"300 K": 6.1, "600 K": 23, "900 K": 44}, "doping_at_that_power_factor_per_cm3": {"300 K": 1e+21, "600 K": 1e+21, "900 K": 1e+21}, "seebeck_coefficient_at_that_power_factor_microvolt_per_K": {"300 K": 44, "600 K": 87, "900 K": 125}, "with_a_coefficient_of_at_least_100_microvolt_per_K": {"highest_power_factor_over_relaxation_time_1e10_W_per_m_K2_s": {"300 K": 2.9, "600 K": 8.0}, "doping_at_that_power_factor_per_cm3": {"300 K": 3e+19, "600 K": 2e+20}, "seebeck_coefficient_at_that_power_factor_microvolt_per_K": {"300 K": 136, "600 K": 100}}, "gap_of_these_bands_eV": 1.83}, "ground_state": {"method": "r²SCAN", "program": "dft", "energy_above_hull_meV_per_atom": 0, "magnetic_order": "none"}, "notes_on_the_results": {"notes": ["The bands are r²SCAN's, corrected by a fit to HSE06's own levels at 39 k-points. Near the edges the fit misses a point that is left out of it by about 3 meV, on average.", "The bands have a gap of 1.83 eV, against a gap of 1.36 eV in r²SCAN with spin–orbit coupling.", "Within 0.3 eV of their top, the valence bands have maxima at Γ (one valley).", "The sums count the calculated bands' states within 1.2 eV of the band edges, with BoltzTraP2's limit on the Fermi function's argument (fd._FD_XMAX) set to 60. For the second set, our script finds the mean squared velocity at each energy in bins of 0.005 meV, on up to eight randomly shifted k-meshes.", "BoltzTraP2 interpolated the bands from 97 k-points that symmetry leaves distinct, and misses further points near the edges by about 1 meV. As a check, the sums were repeated with those further points in the interpolation, with other random shifts. That changes the given tables of Seebeck coefficients and conductivities by 4% or less, with a coefficient's size taken as at least 86 μV/K and at most 500.", "The undoped values hang on the gap, and the coefficient above all on the assumption that electrons and holes have the same relaxation time. At 900 K they hold only for a perfect crystal, since a real one's defects can outnumber so few carriers. At 300 and 600 K so few carriers cross the gap that they aren't given.", "The highest power factor is sought among the dopings of 10¹⁷ to 10²¹ per cm³ that give the coefficient the carriers' own sign, and leave the Fermi level within 0.5 eV of the gap. At 300, 600 and 900 K it is still rising at one of those limits. At 300 and 600 K its coefficient is under 100 μV/K in size, so the carriers' own conduction of heat would leave a poor thermoelectric."]}, "run_times": {"this_property": ["r²SCAN+SOC single point with band energies, 3 runs (8 atoms, 48 k-points): from 13 s (bands at 33 k-points) to 25 s (bands at 20 k-points) on 16 vCPUs, summing to 61 s.", "r²SCAN+SOC single point with band energies, 3 runs (8 atoms, 48 k-points): from 31 s (bands at 3 k-points) to 53 s (bands at 12 k-points) on 4 vCPUs (Intel Xeon), summing to 2.1 min.", "Gaussian-process model of a hybrid's correction to the bands, 3 runs: 1 s each on 4 vCPUs, summing to 3 s.", "HSE06+SOC single point with band energies, 2 runs (8 atoms, 16 k-points, light settings): 1.9 min (bands at 14 k-points) and 4.5 min (bands at 18 k-points) on 16 vCPUs.", "BoltzTraP2, band interpolation and Boltzmann transport, 2 runs (8 atoms, 14 bands): 16 s (125 irreducible k-points) and 19 s (97 irreducible k-points) on 4 vCPUs (AMD EPYC).", "BoltzTraP2, band interpolation and search for valleys (8 atoms, 14 bands, 97 irreducible k-points): 2 s on 4 vCPUs (Intel Xeon).", "Together these used 2.2 vCPU-hours."]}}